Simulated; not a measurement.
{"formula": "MgFeRh2C", "space_group": "P4/mmm", "property": "magnetic ground state among collinear orders", "method": {"name": "r²SCAN", "program": "dft", "known_error": "On metals of V to Ni other than oxides and halides in our tests, it told rightly whether a magnet has a net moment or is an antiferromagnet in 82 of 96, made strong magnets' net moments 14% too large on average, and gave moments to 13 of 22 that have no magnetic order. Its competing phases and elements may have used any of our builds. Put on one zero, their energies agreed within 0.13 meV per atom in nine of ten, but about one magnetic run in fifty ended in another state."}, "notes": ["The moments are spins alone, and a site's is that within a sphere whose radius is about 0.4 of its atom's shortest bond.", "r²SCAN puts the magnetic metals Cr, Fe and Co too low in energy beside many of their compounds, so one that has been made can seem unstable, most of all where that element is among its competing phases.", "Plain r²SCAN's moments in the antiferromagnetic metals that we tested were about right where the measured ones are large, but 1 to 2 μB too high where those are about 2 μB or less. Plain r²SCAN also gives moments, small or large, to many metals that have no magnetic order."], "caution": "Some of these results are doubtful; see the notes after them.", "structure": {"cell": {"a": 4.067, "c": 3.847}, "sites": [["Mg", "1a", 0, 0, 0], ["Fe", "1c", 0.5, 0.5, 0], ["Rh", "2e", 0, 0.5, 0.5], ["C", "1d", 0.5, 0.5, 0.5]], "relaxed_in": "r²SCAN", "starting_structure": "a calculated one from the Alexandria database"}, "values": {"magnetic_order": "antiferromagnetic", "kind_of_order_is_decided_in_this_method": true, "net_moment_μB_per_formula_unit": 0.0, "site_moments_μB": {"Fe": [2.43, -2.43], "C": [0.03, -0.03]}, "list_of_orders": [{"order": "the ground state's order (spins opposed in none of the Fe–Fe pairs at 3.89 Å and all at 4.05 Å)", "energy_meV_per_magnetic_atom": -123}, {"order": "spins opposed in all of the Fe–Fe pairs at 3.89 Å and all at 4.05 Å", "energy_meV_per_magnetic_atom": -100}, {"order": "spins opposed in all of the Fe–Fe pairs at 3.89 Å and none at 4.05 Å", "energy_meV_per_magnetic_atom": -100}, {"order": "spins opposed in all of the Fe–Fe pairs at 3.89 Å and half at 4.05 Å", "energy_meV_per_magnetic_atom": -74}, {"order": "parallel spins", "energy_meV_per_magnetic_atom": 0}]}, "ground_state": {"method": "r²SCAN", "program": "dft", "energy_above_hull_meV_per_atom": 147}, "notes_on_the_results": {"notes": ["By their coarse meshes of k-points, the list's energies can be several meV off.", "Spins are parallel out to 3.85 Å, and opposed in all of the Fe–Fe pairs at 4.07 Å and in all at 5.60 Å. The spins form alternating (110) layers, 2.9 Å apart.", "This is the lowest state found from 11 collinear starts. The list's distances and energies, per Fe, are from rougher runs with fewer k-points, on the structure relaxed from parallel spins. With the two compared states relaxed and with the full k-points, this state lies 131 meV per Fe below parallel spins. The list leaves out further states, from −59 up."]}}